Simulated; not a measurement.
{"formula": "Ba3La3Ti4NbO18", "space_group": "R3m", "property": "elastic stiffness", "method": {"name": "r²SCAN, from the stresses under small strains with the atoms relaxed, at 0 K", "program": "dft", "known_error": "In our tests of r²SCAN on semiconductors and insulators without moments, the bulk modulus was typically 6% from the measured one (167 crystals), and the shear modulus 4%, mostly too high (57)."}, "notes": ["The remaining notes are on the crystal's structure and ground state.", "The gap in r²SCAN is typically 20 to 30% too narrow, by our tests."], "caution": "Some of these results are doubtful; see the notes after them.", "values": {"bulk_modulus_GPa": null, "shear_modulus_GPa": null, "young_modulus_GPa": null, "poisson_ratio": null, "elastically_stable": null, "elastic_constants_GPa": null, "density_g_per_cm3": 6.23}, "structure": {"cell": {"a": 5.624, "c": 40.892}, "sites": [["Ba", "3a", 0, 0, 0], ["Ba", "3a", 0, 0, 0.1732], ["Ba", "3a", 0, 0, 0.4464], ["La", "3a", 0, 0, 0.2721], ["La", "3a", 0, 0, 0.5481], ["La", "3a", 0, 0, 0.7234], ["Ti", "3a", 0, 0, 0.0847], ["Ti", "3a", 0, 0, 0.3605], ["Ti", "3a", 0, 0, 0.6372], ["Ti", "3a", 0, 0, 0.9134], ["Nb", "3a", 0, 0, 0.8118], ["O", "9b", 0.1628, 0.8372, 0.6125], ["O", "9b", 0.164, 0.836, 0.7765], ["O", "9b", 0.1657, 0.8343, 0.501], ["O", "9b", 0.1665, 0.8335, 0.0563], ["O", "9b", 0.168, 0.832, 0.3356], ["O", "9b", 0.1695, 0.8305, 0.8939]], "relaxed_in": "r²SCAN", "starting_structure": "a calculated one from the Alexandria database"}, "ground_state": {"method": "r²SCAN", "program": "dft", "energy_above_hull_meV_per_atom": 43, "magnetic_order": "none"}, "notes_on_the_results": {"notes": ["A strain of about 1% moves atoms by up to 0.29 Å, too far for the stresses to be taken as linear in it, so there are no reliable elastic constants. The crystal is very soft along that motion, or unstable. Atoms of the site O5, counting that element's sites in the structure's order, move furthest, one of them roughly along [121], under the strain ε₁ = −1% (x along a and y in the plane of a and b).", "A linear fit to the stresses all the same gives, in GPa, C₁₁ = 257, C₁₂ = 78.7, C₁₃ = 58.5, C₃₃ = 222, C₄₄ = −31.8, C₁₄ = 5.9 (atoms relaxed under strains of about 1%, x along a and y in the plane of a and b). By those the crystal would be mechanically unstable, but such a fit can't show that it is. These numbers may be far off, and don't count as results."]}, "run_times": {"this_property": ["r²SCAN relaxation in a fixed cell for the elastic constants, 4 runs (29 atoms, 50 k-points): from 65 s (11 steps) to 97 s (13 steps) on 16 vCPUs (AMD EPYC), summing to 5.8 min."]}}